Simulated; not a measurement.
{"fragment": "AlHI", "formula": "AlHI", "face": "RuAl(100)", "about": "Part of a network of reactions for the thermal atomic layer deposition of RuAl on itself. The slab was cut from the crystal at rev-vdW-DF2's lattice (a = 2.993 Å), and is 8.8 Å thick, with its lowest 57% of atoms held and Al outermost. In rev-vdW-DF2 it had the lowest surface energy of 8 endings of 5 low-index faces that aren't polar, each in its smallest cell, at chemical potentials midway between those of the film's equilibria with its two neighbouring solids. In rev-vdW-DF2's tests of this slab with Cl, CO and an adatom, a finer k-mesh than the energies' moved an energy of adsorption by up to 0.02 eV (0.9%), a wider cell (where the site was the same) by 0.02 eV (0.9%), and more held layers by 0.02 eV (1.2%), where the percentages are of those energies' mean size.", "method": "Plane-wave PAW DFT. rev-vdW-DF2 made the structures and vibrations, from starts that learned potentials proposed, and r²SCAN+rVV10, optB88-vdW and RPBE are single points on those structures. optB88-vdW is close kin to rev-vdW-DF2, so their agreement shows little, and RPBE has no dispersion, so it binds large fragments too weakly. A star marks what is adsorbed. Each fragment is alone in its cell on a clean face, where a film that grows is crowded and rough. Energies are electronic, with no zero-point energy unless they say so. The slab is Al48Ru36, with its lowest 48 atoms held, in a cell of 1.07 nm² by 25 Å, with a dipole correction. Its k-mesh is 2×2 shifted for structures and 3×3 for energies, which are extrapolated from a Gaussian smearing of 0.2 eV. Each energy had a search for lower electronic states. rev-vdW-DF2's also tested for a magnet, and the other methods have spin only where it found one. Free molecules and solids were relaxed in rev-vdW-DF2 too, in cells and meshes of their own, and each method has one cutoff for them and the slab. Atoms count as bonded within 1.22 times the sum of their covalent radii plus 0.1 Å, and hollows of different stacking aren't told apart. Wavenumbers are with the slab held still, so by the reduced mass the stretch of a bond to one of its atoms is too low, by up to about half where that atom is much the lighter.", "search": "The learned potential PET-MAD relaxed 40 starts, which were made by docking it at random sites. It then tried 16 changes to the lowest. Another learned potential relaxed 96 more starts. DFT relaxed 4 of the proposed structures.", "known_errors": ["Against 9 binding energies of H, O and small molecules on Ru, Rh and Ir, derived from measurements, the mean absolute error was 0.33 eV (29% of the mean size) in rev-vdW-DF2, 0.49 (43%) in r²SCAN+rVV10, 0.33 (29%) in optB88-vdW and 0.29 (25%) in RPBE. In rev-vdW-DF2, all of them were too strong. RPBE's error is mostly that of NH₃ and two alkanes, which it binds too weakly or not at all. In rev-vdW-DF2, 7 differences between them of over 0.2 eV (0.61 on average) were 25% off, and 100% had the right sign. So rev-vdW-DF2 missed our pass mark (0.2 eV and 25%, with differences under 50% off and 85% right in sign). Trends between faces are barely tested. No measured case had a halogen, a precursor or a large ligand, or was on Mo or a compound.", "In all 26 whole reactions that were checked against tabulated enthalpies (of metal halides, carbonyls and RuO₄), all four methods put the way from the gaseous precursor to the film too far uphill, by a mean 1.6 to 1.9 eV a molecule (47% to 57% of the mean size). Their spread doesn't show this error, and how it's shared among the steps is unknown.", "A random 75 early fragments were searched again, about three times as hard and from another seed. In rev-vdW-DF2 that found a state over 0.1 eV lower (3% of a mean formation energy) in 6 of them, by at most 0.8 eV. The larger ones among them had had about 50 to 65 starts on PET-MAD, where later ones have 112."], "first_starts_that_became_something_else_on_PET-MAD": {"AlI* + H*": 2}, "formation_energy_eV": {"reaction": "Al(solid) + HI(g) → AlHI*", "rev-vdW-DF2": -1.94, "r²SCAN+rVV10": -1.85, "optB88-vdW": -2.11, "RPBE": -1.5, "range": "0.61 eV, 33% of their mean size (0.26 eV without RPBE)", "signs": "agree"}, "in_rev-vdW-DF2": {"bonded": "Al to 2 Al; H to 1 Al; I to 1 Al", "bonds_to_the_slab_Å": {"Al1–Al(s)": [2.57, 2.73], "H2–Al(s)": [1.76], "I3–Al(s)": [2.83]}, "own_bonds_Å": {"Al1–H2": 1.74, "Al1–I3": 2.76}, "bader_charge_e": -1.02, "bader_charges_e": {"Al1": 0.61, "H2": -0.87, "I3": -0.76}, "work_function_eV": {"clean": 3.36, "with_it": 3.99}, "largest_move_of_a_slab_atom_Å": 0.14, "wavenumbers_cm-1": "30 47 74 108 196 270 619 1201 1306", "structure_Å": "Al1 0.00 0.00 2.01; H2 0.09 1.73 1.85; I3 2.59 -0.03 2.95; Al(s) -1.61 -0.68 0.11; Al(s) 0.12 1.95 0.11; Al(s) 2.63 0.21 0.13"}, "run_times": ["a search for a fragment's poses with the learned potential PET-MAD (87 atoms): 155 s on 16 vCPUs (AMD EPYC).", "relaxations with a learned potential, and not DFT (87 atoms): 6 s on one shared H100.", "rev-vdW-DF2 relaxation of a slab, 5 runs (84 to 87 atoms): 28 to 147 s each on 16 vCPUs (AMD EPYC).", "rev-vdW-DF2 single point on a slab, with a search for lower electronic states, 3 runs (84 to 87 atoms): 19 to 284 s each on 16 vCPUs (AMD EPYC).", "r²SCAN+rVV10 single point on a slab, with a search for lower electronic states, 2 runs (84 to 87 atoms): 89 to 182 s each on 16 vCPUs (AMD EPYC).", "optB88-vdW single point on a slab, with a search for lower electronic states, 2 runs (84 to 87 atoms): 42 to 61 s each on 16 vCPUs (AMD EPYC).", "RPBE single point on a slab, with a search for lower electronic states, 2 runs (84 to 87 atoms): 21 to 44 s each on 16 vCPUs (AMD EPYC).", "rev-vdW-DF2 force constants of an adsorbate by finite differences in the DFT code (87 atoms): 227 s on 16 vCPUs (AMD EPYC)."]}